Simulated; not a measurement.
{"formula": "RbAg3S2", "space_group": "C2/m", "property": "point defect", "of": {"defect": "V on Ag's site", "site": ["Ag", "4i", 0.4025, 0, 0.3493]}, "method": {"name": "r²SCAN supercell at one k-point, searched from several starting structures in PBEsol, corrected for its size, and set against HSE06's band edges", "program": "VASP 6.6.1, with our DFT code for the band edges and the permittivity, and pydefect 0.10.1 for the correction", "known_error": "Twenty-nine levels of Ti to Cu, nearly all in tetrahedral semiconductors, were 0.2 eV from measured ones on average, but both in gaps of over 3.5 eV were 0.8 too high; formation energies were 0.5 eV off for Schottky and Frenkel pairs, nearly all in halides, and a like calculation of neutral oxygen vacancies was 0.8 eV off."}, "notes": ["The remaining notes are on the crystal's structure and ground state.", "r²SCAN puts Cu's and Ag's filled d levels too high, so such a compound's gap is typically 0.6 to 1.1 eV too narrow, and can close."], "caution": "Some of these results are doubtful; see the notes after them.", "structure": {"cell": {"a": 16.073, "b": 4.298, "c": 8.858, "beta": 114.34}, "sites": [["Rb", "4i", 0.1329, 0, 0.0414], ["Ag", "4i", 0.0604, 0, 0.4054], ["Ag", "4i", 0.3111, 0, 0.5865], ["Ag", "4i", 0.4025, 0, 0.3493], ["S", "4i", 0.1967, 0, 0.704], ["S", "4i", 0.4805, 0, 0.773]], "relaxed_in": "r²SCAN", "starting_structure": "a calculated one from the Materials Project"}, "values": {"host_band_gap_eV": 1.15, "stable_charges": [3, 2, 1], "further_charges_may_be_stable": true, "transition_levels": [{"charges": "+3/+2", "above_valence_band_eV": 0.03, "below_conduction_band_eV": 1.11}, {"charges": "+2/+1", "above_valence_band_eV": null, "below_conduction_band_eV": null}], "formation_energy_with_fermi_level_at_valence_band_top_eV": {"+4": 0.86, "+3": 0.5, "+2": 0.53, "+1": null}, "formation_energy_with_fermi_level_in_mid_gap_eV": 1.68, "growth_for_these_energies": {"favours_the_defect": "most", "chemical_potentials_from_elements_at_0_K_eV": {"V": -3.35, "Ag": 0.0}, "in_equilibrium_with": ["the phases into which the crystal would decompose, in its place", "elemental Ag", "solid RbAgS from Alexandria", "solid RbAg₅S₃ from the Materials Project", "solid Rb₃VS₄ from the Materials Project"]}, "unpaired_electrons": {"+3": 1, "+2": 2}}, "ground_state": {"method": "r²SCAN", "program": "our DFT code", "energy_above_hull_meV_per_atom": 9, "magnetic_order": "none"}, "notes_on_the_results": {"notes": ["Charges from +4 to +2 were calculated, in a supercell of 48 atoms whose images lie 9.8 Å apart. There, at one mean-value k-point, away from Γ, VASP relaxed 18 defect structures with PBEsol, and then, with r²SCAN, the best at each charge that the defect held. A relaxation stops, often at its first step in the second functional, once it is predicted to gain under 4 meV more in the first or 8 meV in the second, and that gain is counted. One that runs out of steps may have up to 50 meV left. The size correction (after Kumagai and Oba) uses a static permittivity of 10.2 to 16.2 by axis. Of two sites it is on the one that is lowest at a charge of +4, by 0.33 eV in PBEsol. Its other charges were started only there, and on another site its levels may differ.", "Aligned by the mean electrostatic potential, HSE06's valence-band top lies 0.45 eV below r²SCAN's, and its conduction-band bottom 0.13 eV above r²SCAN's, whose gap is 0.57 eV with the supercell's settings. Unless it is said below, a deep level stays put while those edges move, so its depth changes by that edge's shift.", "The level (+2/+1) isn't given: a further electron may well be held like the one before it, but this method can't show how deeply. It isn't known whether the defect can turn negative.", "At a charge of +3, with one unpaired electron and 85% of the atoms' spin on one V, it has 4 S at 2.26 Å and 3 Ag at 2.95 Å, where Ag had 3 S at 2.53 to 2.60 Å and 3 Ag at 2.94 to 3.02 Å, and lies 0.3 Å off the site, and one S atom has moved 1.0 Å towards the defect's site. At a charge of +2, with two unpaired electrons and 92% of the atoms' spin on one V, it has 4 S at 2.34 Å and 3 Ag at 3.00 Å, where Ag had 3 S at 2.53 to 2.60 Å and 3 Ag at 2.94 to 3.02 Å, and lies 0.3 Å off the site, and one S atom has moved 0.9 Å towards the defect's site.", "These energies put the crystal 9 meV per atom above its competing phases of other formulas, which is within the functional's error, so it is taken as level with them, which narrows the chemical potentials' range or fixes them.", "It didn't settle on every site, so a lower one may have been missed. Where V has a partly filled d or f shell, its levels are less sure, since r²SCAN misplaces such a shell. That near the valence-band top, and at so high a charge, (+3/+2) may not lie in the gap at all, given the error of the correction for the cell's size.", "Whether a charge more negative than +1 is stable isn't known, since that turns on an energy that this method can't give.", "These numbers aren't settled, and are only for information. With the Fermi level at the valence-band top, the formation energy came out at 1.59 eV or less at a charge of +1 and 2.72 eV or less at 0. A bound isn't a run's energy, but that of the next charge with a weakly bound carrier added.", "At a charge of +4, where it isn't stable, the last carriers may be the band's own, which only so small a cell holds near the defect. The size correction reaches 1.7 eV, so the energy at a charge of +4 is less sure. The level (+3/+2) lies inside r²SCAN's own valence band, and would leave the gap if it moved with that edge to HSE06's. Only the nearest neighbours are listed, so longer bonds may be left out.", "The remaining notes are on the crystal's structure and ground state.", "Another structure of this formula, one from OQMD in space group P-3m1, lies 6 meV per atom below the crystal."]}, "run_times": {"this_property": ["Our DFT code, r²SCAN single point (12 atoms, 36 k-points): 8 s on 4 vCPUs (AMD EPYC).", "Our DFT code, HSE06 single point with band energies (12 atoms, 60 k-points, bands at 3 k-points): 2.3 min on 16 vCPUs (AMD EPYC).", "Our DFT code, r²SCAN single point with band energies (12 atoms, 80 k-points, bands at 4 k-points): 14 s on 4 vCPUs (AMD EPYC).", "Our DFT code, r²SCAN DFPT Γ-point phonons, permittivity and Born charges with their ground state (12 atoms, 144 k-points, 576-point k-mesh for the density and further k-points of its own for the field's response): 3.9 min on 16 vCPUs (AMD EPYC).", "pydefect, finite-size charge corrections, 20 runs: 2 to 3 s each on 4 vCPUs, summing to 44 s.", "Its runs, timed or not, include those on the perfect crystal, and any on an element, but not those behind its hull of competing phases."]}}